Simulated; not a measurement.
{"formula": "LaPtGe2", "space_group": "Cmcm", "property": "electron–phonon coupling and superconductivity", "method": {"name": "Harmonic phonons and their coupling to the electrons by linear response in r²SCAN, without spin–orbit coupling, and then the isotropic Eliashberg equations, with an assumed μ* of 0.13, the conventional value (arXiv:cond-mat/9604124), which we take at the phonons' root mean square energy", "program": "dft", "known_error": "In our tests on 39 superconductors it gave 0.3 to 5.5 times the measured transition temperature, and typically 1.3 times, on 20 its λ was typically 1.5 times the value inferred from experiment, and a few metals that hardly superconduct, or don't, got transitions of up to 12 K."}, "notes": ["The mesh of phonons stands for a supercell 13 Å wide. The electrons' smearing of 0.4 eV, with which the phonons were calculated, can hide a weak charge-density wave. For the sums over the Fermi surface, the phonons and their coupling were interpolated onto a much denser mesh.", "Spin–orbit coupling is left out, which may matter with Pt.", "Our own script gets the gap at 0 K, which is Δ and not 2Δ, from the isotropic transition by Mitrović's fit, the coherence length from that gap, and the penetration depth from λ and the plasma energy, as means over directions for a crystal without defects."], "caution": "Some of these results are doubtful; see the notes after them.", "values": {"electron_phonon_coupling_lambda": 0.51, "lambda_by_the_element_that_moves": {"La": 0.13, "Pt": 0.14, "Ge": 0.24}, "three_lowest_branches_share_of_lambda_percent": 24, "most_strongly_coupled_share_of_the_zone_that_gives_half_of_lambda_percent": 39, "superconducting_temperature_K": 0.94, "superconducting_temperature_at_other_mu_star_K": {"0.10": 1.6, "0.16": 0.5}, "superconducting_temperature_anisotropic_K": 1.1, "superconducting_temperature_by_mcmillans_formula_K": 1.1, "superconducting_temperature_by_allen_and_dynes_formula_K": 1.1, "superconducting_gap_meV": 0.14, "gap_spread_percent": 56, "london_penetration_depth_nm": 55, "coherence_length_nm": 650, "sommerfeld_coefficient_with_phonon_enhancement_mJ_per_K2_per_mol_of_formula_units": 5.0, "states_of_both_spins_at_fermi_level_per_eV_per_atom": 0.35, "plasma_energy_eV": 4.4, "root_mean_square_fermi_speed_1e6_m_per_s": 0.67, "coupling_weighted_logarithmic_mean_phonon_energy_meV": 11, "coupling_weighted_root_mean_square_phonon_energy_meV": 14, "lambda_times_mean_square_phonon_energy_meV2": 97, "phonon_energy_below_which_half_of_lambda_lies_meV": 11, "highest_phonon_energy_meV": 29}, "structure": {"cell": {"a": 4.43, "b": 17.271, "c": 4.431}, "sites": [["La", "4c", 0, 0.1086, 0.25], ["Pt", "4c", 0, 0.3203, 0.25], ["Ge", "4c", 0, 0.4635, 0.25], ["Ge", "4c", 0, 0.7499, 0.25]], "relaxed_in": "r²SCAN", "starting_structure": "a calculated one from the Open Quantum Materials Database"}, "ground_state": {"method": "r²SCAN", "program": "dft", "energy_above_hull_meV_per_atom": 0, "magnetic_order": "none"}, "notes_on_the_results": {"notes": ["The anisotropic transition temperature is from equations that let the gap vary over the Fermi surface, and follow the density of states away from the Fermi level. At a quarter of that temperature, the middle 90% of the states at the Fermi level have gaps of 0.11 to 0.19 meV, a spread of 56% of their mean.", "With an eighth of the points on the mesh for the Fermi surface, λ comes out 3% lower, and the transition 0.1 K lower. The full mesh's density of states is within 3% of the converged one. The phonons' own mesh wasn't refined. The phonons were calculated directly at none of the wavevectors that would double the primitive cell, so an instability there could be missed.", "The remaining notes are on the crystal's structure and ground state.", "Learned potentials relaxed some other structures of this formula and put them higher, and DFT didn't calculate them, so one may still be lower."]}, "run_times": {"this_property": ["r²SCAN single point, 2 runs (8 atoms): 6 s (75 k-points) and 17 s (540 k-points) on 4 vCPUs (AMD EPYC).", "r²SCAN relaxation (8 atoms, 280 k-points, 2 steps): 9 s on 16 vCPUs (AMD EPYC).", "r²SCAN DFPT electron–phonon coupling with its ground state, Boltzmann resistivity and Eliashberg equations (8 atoms, 405 k-points, 15-point q-mesh, 3,240-point fine k- and q-mesh): 17 min on 60 vCPUs (AMD EPYC).", "Together these used 17 vCPU-hours."]}}